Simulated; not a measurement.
{"formula": "V3SnC", "space_group": "Cmcm", "property": "electric field gradients and quadrupole couplings", "method": {"name": "r²SCAN", "program": "dft", "known_error": "In our tests on 74 crystals, none a known magnet or with a U, 83 quadrupole couplings lay typically 10% from the measured ones, but small ones can be far off, and in four salts with nearly degenerate d orbitals Fe's Mössbauer splittings were mostly 1.6 to 3 times too large."}, "notes": ["The gradients are for atoms at rest. Vzz is the tensor's principal value of largest size. A coupling is the size of eQVzz/h, for the isotope's tabulated quadrupole moment Q (Stone, IAEA, INDC(NDS)-0833, 2021). A site's number counts its element's sites in the structure's order.", "Spin–orbit coupling is left out, which can move the gradients at and beside Sn. In our tests it moved some heavy elements' by next to nothing, and Bi's in Bi₂Se₃ by over half.", "The gradients are those of the magnetic state, whose order, uneven filling of the orbitals or slight distortion can give a site a gradient or an asymmetry that the structure's symmetry forbids. Where it makes a site's atoms differ, the largest is given. An NQR line leaves out the hyperfine field of that order, which would split it.", "The remaining notes are on the crystal's structure and ground state.", "r²SCAN puts grey tin, the reference for Sn, about 0.1 eV per atom too far below white tin, the metal (against the real difference in Mehl et al., arXiv:2010.07168). So a metal's formation energy can be about 0.1 eV too high for each Sn atom, as our fit to measured intermetallics also finds, with a wide scatter. That changes its energy above the hull only where elemental Sn is a competing phase."], "caution": "Some of these results are doubtful; see the notes after them.", "values": {"sites": {"V1": {"Vzz_1e21_V_per_m2": -8.45, "asymmetry": 0.59, "Vzz_axis": "along c (towards a neighbouring C)", "isotope": "51V", "quadrupole_coupling_size_MHz": 10.6, "highest_NQR_line_MHz": 2.19}, "V2": {"Vzz_1e21_V_per_m2": 1.93, "asymmetry": 0.57, "Vzz_axis": "at 90° to its shortest bond (to C)", "isotope": "51V", "quadrupole_coupling_size_MHz": 2.42, "highest_NQR_line_MHz": 0.502}, "Sn": {"Vzz_1e21_V_per_m2": 18.1, "asymmetry": 0.33}, "C": {"Vzz_1e21_V_per_m2": 0.16, "asymmetry": 0.55}}}, "structure": {"cell": {"a": 3.073, "b": 11.118, "c": 8.035}, "sites": [["V", "4c", 0, 0.0227, 0.25], ["V", "8f", 0, 0.3862, 0.0472], ["Sn", "4c", 0, 0.7393, 0.25], ["C", "4a", 0, 0, 0]], "relaxed_in": "r²SCAN", "starting_structure": "a calculated one from the Alexandria database"}, "ground_state": {"method": "r²SCAN", "program": "dft", "energy_above_hull_meV_per_atom": 59, "magnetic_order": "antiferromagnetic"}, "notes_on_the_results": {"notes": ["By Löwdin's projections, V1's d orbitals hold 3.89 electrons, and dxy + dx²−y² − (dxz + dyz)/2 − dz² is +0.01, with z along the axis of Vzz; V2's d orbitals hold 3.96 electrons, and dxy + dx²−y² − (dxz + dyz)/2 − dz² is −0.10, with z along the axis of Vzz. These counts move charge from anions to cations, so they compare only between sites with like neighbours, and to about 0.03 electron. A positive imbalance makes Vzz more positive, but uneven p orbitals, which aren't counted, often outweigh it.", "At Sn and C, a coarser mesh of k-points may change the gradient by up to a quarter, or by 0.04 × 10²¹ V/m² where it is small.", "The remaining notes are on the crystal's structure and ground state.", "DFT often gives a metal weak moments that the real one lacks, so this one's may not be real."]}, "run_times": {"this_property": ["r²SCAN single point with electric field gradients, 2 runs (10 atoms, spin-polarised): 3.5 min (1,470 k-points) and 7.0 min (2,916 k-points) on 16 vCPUs (AMD EPYC).", "r²SCAN single point (10 atoms, 648 k-points, spin-polarised): 1.9 min on 16 vCPUs (AMD EPYC).", "Together these used 3.3 vCPU-hours."]}}